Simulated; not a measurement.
{"formula": "Pd2CrSe2", "space_group": "Ibam", "property": "Bader charges", "method": {"name": "r²SCAN, with Bader's analysis of the density", "program": "our DFT code", "known_error": "In our tests on over 100 crystals, our DFT code's and VASP's mean charges of an element differed by 0.01 e in the median, and by about 0.3 e at most, in perchlorates, where our DFT code's match a calculation with all the electrons."}, "notes": ["A Bader charge is not an oxidation state: in a salt it's usually smaller, and in an alloy it also counts how the atoms share the space.", "Our own script averages the atoms' charges, and gives any maximum of the density on a bond between two like atoms of a non-metal or metalloid to those atoms.", "Electrons between the atoms, as in an electride, count as an atom's unless the density has a maximum there.", "The remaining notes are on the crystal's structure and ground state.", "r²SCAN can give a metal moments that are too large, or that the real one lacks, and can choose the wrong order."], "values": {"mean_charges_e": {"Pd": 0.03, "Cr": 0.94, "Se": -0.5}, "mean_basin_volumes_Å3": {"Pd": 17.1, "Cr": 10.4, "Se": 20.3}}, "structure": {"cell": {"a": 6.003, "b": 10.73, "c": 5.29}, "sites": [["Pd", "8j", 0.1236, 0.3928, 0], ["Cr", "4a", 0, 0, 0.25], ["Se", "8j", 0.2144, 0.1497, 0]], "relaxed_in": "r²SCAN", "starting_structure": "a calculated one from the Alexandria database"}, "ground_state": {"method": "r²SCAN", "program": "our DFT code", "energy_above_hull_meV_per_atom": 196, "magnetic_order": "antiferromagnetic"}, "run_times": {"this_property": ["Our DFT code, r²SCAN single point with Bader charges (10 atoms, 576 k-points, spin-polarised): 75 s on 16 vCPUs (AMD EPYC)."]}}